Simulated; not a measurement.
{"formula": "ScRh3", "space_group": "Pm-3m", "property": "relaxed structure and ground state", "method": {"name": "PBE0", "program": "dft", "in_general": "The crystal is relaxed with density functional theory in a plane-wave PAW code, using PBE0, a hybrid functional with a quarter of exact exchange, with spin. DFT starts from a learned potential's guess (PET-MAD or PET-OMat) where that lies near the starting structure, and from the starting structure too where the guess goes far. A few collinear magnetic orders are tried wherever a moment survives, and the relaxation keeps the starting symmetry unless such an order lowers it. All this is at 0 K, for perfectly ordered crystals, without zero-point energy, spin–orbit coupling, a Hubbard U or long-range dispersion forces. Here r²SCAN relaxes each crystal first and searches its magnetic orders. PBE0 then relaxes it again on a coarser k-mesh, and its energy is corrected to the usual mesh by the change that r²SCAN shows between the two. In HSE06, where we tested it, that leaves an error of about 2 meV per atom in an insulator, and up to 20 in a metal. Where both functionals give a crystal no moments and a gap of over 0.15 eV, and r²SCAN shows that the coarser mesh displaces its structure, that is corrected in the same way."}, "notes": ["PBE0 began from r²SCAN's result, and ran on a coarser k-mesh. Its energy is corrected to the usual mesh by the change that r²SCAN shows between the two, which in a metal leaves it uncertain by 5 to 20 meV per atom."], "values": {"volume_Å3_per_atom": 14.64, "density_g_per_cm3": 10.03, "formation_energy_eV_per_atom": -0.777, "band_gap_eV": 0.0, "magnetic_order": "none"}, "structure": {"cell": {"a": 3.884}, "sites": [["Sc", "1a", 0, 0, 0], ["Rh", "3c", 0, 0.5, 0.5]], "relaxed_in": "PBE0", "starting_structure": "a measured one from the Crystallography Open Database", "before_relaxation": {"space_group": "Pm-3m", "cell": {"a": 3.9}, "sites": [["Sc", "1a", 0, 0, 0], ["Rh", "3c", 0, 0.5, 0.5]]}}, "measured": ["Measured at an unlisted temperature: a = 3.900 Å (Dwight et al., Acta Crystallographica 14, 75, 1961; COD 2310176). The relaxed volume is 1.2% smaller."], "notes_on_the_results": {"notes": ["Relaxed ScRh₃: space group Pm-3m, 4 atoms in the primitive cell, 14.64 Å³ per atom, 10.03 g/cm³", "Neighbours: Sc has 12 Rh at 2.75 Å [cuboctahedron]. Rh has 4 Sc at 2.75 Å and 8 Rh at 2.75 Å [cuboctahedron]. The shortest Sc–Sc distance is 3.88 Å.", "Formation energy: −0.777 eV per atom, from hcp Sc (space group P6_3/mmc, ferromagnetic in the lowest state that our search found in PBE0, unlike the real metal) and fcc Rh (space group Fm-3m).", "Magnetism: no moments. No lower state with moments came from a search in r²SCAN, or from a start with high spins in PBE0.", "r²SCAN had relaxed the crystal to 14.78 Å³ per atom.", "Band gap (PBE0): none, so it is a metal."]}, "run_times": {"this_calculation": ["r²SCAN single point, 18 runs: from 6 s (4 atoms, 9×9×9 k-mesh, light settings) to 58 s (8 atoms, 432 k-points, spin-polarised, light settings) on 4 vCPUs (Intel Xeon), summing to 4.5 min.", "r²SCAN relaxation, 2 runs (4 atoms): 9 s (686 k-points, 5 steps) and 29 s (3,456 k-points, 4 steps) on 4 vCPUs (Intel Xeon).", "PBE0 single point, 3 runs (4 atoms, 500 k-points): from 57 s to 5.0 min (spin-polarised) on 16 vCPUs (Intel Xeon), summing to 8.5 min.", "PBE0 relaxation (4 atoms, 500 k-points, 4 steps): 71 s on 16 vCPUs (AMD EPYC).", "Together these used 2.9 vCPU-hours."]}}